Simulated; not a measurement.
{"formula": "AgPdInF6", "space_group": "P4_2nm", "property": "relaxed structure and formation energy", "method": {"name": "r²SCAN", "program": "dft", "known_error": "On oxides and halides in our tests, it missed measured formation enthalpies by 0.07 eV per atom and volumes by 1% on average. Its competing phases and elements may have used any of our builds. Put on one zero, their energies agreed within 0.13 meV per atom in nine of ten, but about one magnetic run in fifty ended in another state."}, "notes": ["A learned potential took the relaxation's first steps, and DFT finished it. No distortion of lower symmetry was looked for, except any that an order of spins or orbitals brings, so the crystal may be unstable against one.", "The hull is built from a list of measured and predicted phases of these elements, in the same method. Most of those were relaxed by a learned potential and then loosely by DFT, which in a few left the potential's cell as it was.", "In our tests the cohesive energies of 22 transition metals missed by 0.4 eV per atom on average, and a compound carries its elements' errors in proportion.", "A label such as F1 counts that element's sites, in the structure's order.", "Our list of phases has no other structure of this formula, so none was compared.", "Its gap is called direct or indirect in the zone of the magnetic cell, which is twice as large as the crystal's primitive cell and folds its bands.", "r²SCAN can choose the wrong magnetic order, or give one to a crystal that really has none."], "caution": "Some of these results are doubtful; see the notes after them.", "structure": {"cell": {"a": 5.144, "c": 10.277}, "sites": [["Ag", "2a", 0, 0, 0], ["Pd", "2a", 0, 0, 0.331], ["In", "2a", 0, 0, 0.6668], ["F", "4c", 0.1777, 0.1777, 0.5052], ["F", "4c", 0.2021, 0.2021, 0.8112], ["F", "4c", 0.2142, 0.2142, 0.1801]], "relaxed_in": "r²SCAN", "before_relaxation": {"source": "a calculated one from the Alexandria database", "space_group": "P4_2nm", "cell": {"a": 5.216, "c": 10.452}, "sites": [["Ag", "2a", 0, 0, 0], ["Pd", "2a", 0, 0, 0.3313], ["In", "2a", 0, 0, 0.6669], ["F", "4c", 0.1784, 0.1784, 0.505], ["F", "4c", 0.2013, 0.2013, 0.8121], ["F", "4c", 0.2134, 0.2134, 0.1792]]}}, "values": {"formation_energy_eV_per_atom": -1.946, "energy_above_hull_meV_per_atom": 41, "cohesive_energy_eV_per_atom": 3.57, "band_gap_eV": 1.33, "gap_is_direct": false, "least_direct_gap_eV": 1.37, "density_g_per_cm3": 5.41, "volume_Å3_per_atom": 15.11, "magnetic_order": "antiferromagnetic", "kind_of_order_is_decided_in_this_method": true, "net_moment_μB_per_formula_unit": 0.0, "dimensions_of_bonding": 3, "is_polar": true, "nearest_neighbours_Å": {"In–F": 2.08, "Pd–F": 2.18, "Ag–F": 2.35}, "neighbours": {"Ag": "6 F (2 at 2.35, 2 at 2.42 and 2 at 2.43 Å) [AgF₆ octahedron, angles 74 to 103°]", "Pd": "6 F (2 at 2.18, 2 at 2.20 and 2 at 2.21 Å) [PdF₆ octahedron, angles 72 to 99°]", "In": "6 F (2 at 2.08, 2 at 2.09 and 2 at 2.10 Å) [InF₆ octahedron, angles 76 to 97°]", "F1": "1 In at 2.10 Å, 1 Pd at 2.21 Å and 1 Ag at 2.35 Å", "F2": "1 In at 2.09 Å, 1 Pd at 2.18 Å and 1 Ag at 2.43 Å", "F3": "1 In at 2.08 Å, 1 Pd at 2.20 Å and 1 Ag at 2.42 Å"}, "shortest_distances_of_other_pairs_Å": {"Ag–Pd": 3.4, "Ag–In": 3.42, "Pd–In": 3.45}, "lowest_mixture_of_other_formulas": [{"formula": "Ag2InF5", "space_group": "Pnma", "share_of_atoms": 0.444, "formation_energy_eV_per_atom": -2.009, "structure_is_from": "Alexandria"}, {"formula": "PdF2", "space_group": "Pa-3", "share_of_atoms": 0.333, "formation_energy_eV_per_atom": -1.412, "structure_is_from": "the Materials Project"}, {"formula": "InF3", "space_group": "R-3c", "share_of_atoms": 0.222, "formation_energy_eV_per_atom": -2.804, "structure_is_from": "the Materials Project"}], "energy_above_that_mixture_meV_per_atom": 41}, "notes_on_the_results": {"notes": ["Through its 6 F, Ag shares edges with 1 Pd and 1 In, and corners with 4 Pd and 4 In. Through its 6 F, Pd shares edges with 1 Ag and 1 In, and corners with 4 Ag and 4 In. Through its 6 F, In shares edges with 1 Ag and 1 Pd, and corners with 4 Ag and 4 Pd.", "The formation energy is relative to fcc Ag, fcc Pd (ferromagnetic in r²SCAN, unlike the real metal; the moments lower that metal by about 10 meV per Pd atom), tetragonal In and F₂ molecules.", "The PdF₂ in the mixture lies 2 meV per atom below its usual form, which is in space group P4_2/mnm (COD 2310524).", "Without a U, the gap in r²SCAN of a compound with moments on an open d shell can be several times too narrow."]}, "run_times": {"relaxation_and_ground_state": ["The learned potential PET-MAD, first guess at the structure, which DFT may not use (18 atoms): 13 s on 4 vCPUs (AMD EPYC).", "r²SCAN single point, 7 runs (18 atoms): from 15 s (75 k-points, light settings) to 54 s (150 k-points, spin-polarised) on 4 vCPUs (AMD EPYC), summing to 4.0 min.", "r²SCAN single point, 7 runs (36 atoms, spin-polarised): from 16 s (32 k-points, light settings) to 39 s (72 k-points) on 16 vCPUs (AMD EPYC), summing to 2.9 min.", "r²SCAN relaxation (18 atoms, 64 k-points, spin-polarised, 6 steps): 27 s on 16 vCPUs (AMD EPYC).", "r²SCAN single point with band energies, 3 runs (36 atoms, 72 k-points, spin-polarised): from 48 s (bands at 15 k-points) to 99 s (bands at 69 k-points) on 16 vCPUs (AMD EPYC), summing to 3.4 min.", "Together these used 2.1 vCPU-hours."]}}